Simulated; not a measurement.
{"formula": "Zr2CoGa3", "space_group": "P6_3/mmc", "property": "Bader charges", "method": {"name": "r²SCAN, with Bader's analysis of the density", "program": "our DFT code", "known_error": "In our tests on over 100 crystals, our DFT code's and VASP's mean charges of an element differed by 0.01 e in the median, and by about 0.3 e at most, in perchlorates, where our DFT code's match a calculation with all the electrons."}, "notes": ["A Bader charge is not an oxidation state: in a salt it's usually smaller, and in an alloy it also counts how the atoms share the space.", "Our own script averages the atoms' charges, and gives any maximum of the density on a bond between two like atoms of a non-metal or metalloid to those atoms.", "Electrons between the atoms, as in an electride, count as an atom's unless the density has a maximum there.", "The remaining notes are on the crystal's structure and ground state.", "r²SCAN puts the magnetic metals Cr, Fe and Co too low in energy beside many of their compounds, so one that has been made can seem unstable, most of all where that element is among its competing phases.", "r²SCAN can give a metal moments that are too large, or that the real one lacks, and can choose the wrong order."], "structure": {"cell": {"a": 5.217, "c": 8.23}, "sites": [["Zr", "4f", "1/3", "2/3", 0.062], ["Co", "2a", 0, 0, 0], ["Ga", "6h", 0.8322, 0.6644, 0.25]], "relaxed_in": "r²SCAN", "starting_structure": "a calculated one from the Alexandria database"}, "values": {"mean_charges_e": {"Zr": 1.21, "Co": -0.59, "Ga": -0.61}, "mean_basin_volumes_Å3": {"Zr": 15.7, "Co": 15.2, "Ga": 16.8}}, "ground_state": {"method": "r²SCAN", "program": "our DFT code", "energy_above_hull_meV_per_atom": 35, "magnetic_order": "ferromagnetic"}, "run_times": {"this_property": ["Our DFT code, r²SCAN single point with Bader charges (12 atoms, 600 k-points, spin-polarised): 53 s on 16 vCPUs (Intel Xeon)."]}}